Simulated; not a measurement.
{"formula": "Mg5CdS6", "space_group": "C2/m", "property": "point defect", "of": {"defect": "F on S's site", "site": ["S", "4i", 0.244, 0, 0.7561]}, "method": {"name": "HSE06 supercell at one k-point, with the atoms held where r²SCAN left them after a search in PBEsol, and corrected for its size", "program": "VASP 6.6.1, with our DFT code for the band gap and the permittivities, and pydefect 0.10.1 for the correction", "known_error": "Twenty donors' levels were 0.13 eV from measured ones on average, but the eight deeper than 0.1 eV were 0.3 off and the worst 1.2."}, "notes": ["Only the nearest neighbours are listed, so longer bonds may be left out.", "The remaining notes are on the crystal's structure and ground state.", "The gap in r²SCAN is typically 20 to 30% too narrow, by our tests."], "caution": "Some of these results are doubtful; see the notes after them.", "values": {"host_band_gap_eV": 3.06, "stable_charges": null, "transition_levels": [{"charges": "+1/-1", "above_valence_band_eV": null, "below_conduction_band_eV": null}]}, "structure": {"cell": {"a": 6.436, "b": 11.143, "c": 6.434, "beta": 109.52}, "sites": [["Mg", "2a", 0, 0, 0], ["Mg", "4g", 0, 0.3349, 0], ["Mg", "4h", 0, 0.1674, 0.5], ["Cd", "2d", 0, 0.5, 0.5], ["S", "4i", 0.244, 0, 0.7561], ["S", "8j", 0.2448, 0.1704, 0.2466]], "relaxed_in": "r²SCAN", "starting_structure": "a calculated one from the Alexandria database"}, "ground_state": {"method": "r²SCAN", "program": "our DFT code", "energy_above_hull_meV_per_atom": 26, "magnetic_order": "none"}, "notes_on_the_results": {"notes": ["Charges from +1 to −1 were calculated, in a supercell of 48 atoms whose images lie 9.8 Å apart. There, at one mean-value k-point, away from Γ, VASP relaxed 13 defect structures with PBEsol, and then, with r²SCAN, the best at each charge that the defect held. A relaxation stops, often at its first step in the second functional, once it is predicted to gain under 4 meV more in the first or 8 meV in the second, and that gain is counted. One that runs out of steps may have up to 50 meV left. The size correction (after Kumagai and Oba) uses a static permittivity of 16.6 to 16.9 by axis. Of two sites it is on the one that is lowest at a charge of +1, by 0.05 eV in PBEsol. Its other charges were started only there, and on another site its levels may differ.", "VASP then ran HSE06 on four of the defect's structures and on the perfect cell, with the atoms held. Those are the states that were stable in r²SCAN or might become so, and the hybrid hasn't tested any other charge. The valence-band top is the perfect cell's highest level, moved by r²SCAN's step from its k-point to the true top, and the gap of 3.1 eV is HSE06's by our DFT code.", "As the Fermi level rises through the gap, the defect's charge seems to go from +1 to −1. (+1/−1) isn't settled: at a charge of 0, the study in r²SCAN, with self-interaction taken out, traps its electron, and the hybrid binds it less than that study does, and by under 0.6 eV if at all, on a structure from that study. Whatever that state's energy, the charges +1 and −1 cross 2.72 eV above the valence-band top and 0.34 eV below the conduction-band bottom, so the donor level is at least that deep. The charge of −1 may not be stable at all, since the state at a charge of 0 may lie lower.", "Counting from the valence-band top, the study from r²SCAN's energies, in the same gap, has (+1/0) at 2.58 eV; (0/−1) unsettled at 2.92 eV. That study's energy at a charge of 0 isn't plain r²SCAN's, whose self-interaction tends to spread a carrier. The trapped electron's energy is taken from its orbital, as calculated in the same structure without that carrier. Not all of that study's levels are settled.", "At a charge of +1, it has 3 Mg at 2.14 to 2.20 Å, where S had 5 Mg at 2.56 to 2.63 Å and 1 Cd at 2.69 Å (of which 2 Mg are now 3.33 Å away and 1 Cd is now 3.28 Å away), and lies 0.7 Å off the site. At a charge of −1, it has 3 Mg at 2.00 to 2.11 Å and 1 Cd at 2.73 Å, where S had 5 Mg at 2.56 to 2.63 Å and 1 Cd at 2.69 Å (of which 2 Mg are now 3.53 Å away), and lies 1.1 Å off the site, and one Cd atom has moved 0.9 Å towards the defect's site.", "With self-interaction taken out, the study in r²SCAN traps an electron 0.49 eV from the conduction-band bottom, at a charge of 0. Methods can differ by half an eV or more on such a carrier, even on one structure.", "These further numbers aren't settled. A state at a charge of 0 isn't counted, since a carrier is bound less than in r²SCAN with its self-interaction taken out. If it is counted, then by HSE06's own states, at +1, 0 and −1, the metastable (+1/0) lies 0.12 eV below the conduction-band bottom.", "HSE06 often makes so wide a gap too narrow, by a few tenths of an eV or, in the widest, by over 2 eV, so levels may lie further from one edge or both than is given, and one just inside the true gap may be missed."]}, "run_times": {"this_property": ["Our DFT code, r²SCAN single point (12 atoms, 36 k-points): 10 s on 4 vCPUs (AMD EPYC).", "Our DFT code, HSE06 single point with band energies (12 atoms, 36 k-points, bands at 3 k-points): 44 s on 16 vCPUs (AMD EPYC).", "Our DFT code, r²SCAN single point with band energies (12 atoms, 100 k-points, bands at 4 k-points): 17 s on 4 vCPUs (AMD EPYC).", "Our DFT code, r²SCAN DFPT Γ-point phonons, permittivity and Born charges with their ground state (12 atoms, 80 k-points, further k-points of its own for the field's response): 46 s on 16 vCPUs (AMD EPYC).", "pydefect, finite-size charge corrections, 25 runs: 2 to 3 s each on 4 vCPUs (AMD EPYC), summing to 68 s.", "Its runs, timed or not, include those on the perfect crystal, and the semilocal search for the defect's structures."]}}